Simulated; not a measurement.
{"step": "CH3NCCH* → CH2NCCH* + H*", "face": "θ-CuAl₂(101)", "about": "Part of a network of reactions for the thermal atomic layer deposition of CuAl2 on itself. The slab was cut from the crystal at rev-vdW-DF2's lattice (a = 6.044, c = 4.870 Å), and is 6.3 Å thick, with its lowest 42% of atoms held and Al and Cu outermost. In rev-vdW-DF2 its surface energy is 20% above that of the lowest face that was tried, (001), at chemical potentials midway between those of the film's equilibria with its two neighbouring solids. In rev-vdW-DF2's tests of this slab with Cl, CO and an adatom, a finer k-mesh than the energies' moved an energy of adsorption by up to 0.03 eV (2.5%), a wider cell (where the site was the same) by 0.01 eV (1.1%), and more held layers by 0.11 eV (10.4%), where the percentages are of those energies' mean size. By rev-vdW-DF2's static energies this ending would take up more Al even at the film's Al-poor limit, so a lone fragment here binds to a face that would probably be partly covered. The film is taken to be this form of the crystal, though it may grow in another, or be amorphous.", "method": "Plane-wave PAW DFT in our DFT code. rev-vdW-DF2 made the structures and vibrations, from starts that learned potentials proposed, and r²SCAN+rVV10, optB88-vdW and RPBE are single points on those structures. optB88-vdW is close kin to rev-vdW-DF2, so their agreement shows little, and RPBE has no dispersion, so it binds large fragments too weakly. A star marks what is adsorbed. Each fragment is alone in its cell on a clean face, where a film that grows is crowded and rough. Energies are electronic, with no zero-point energy unless they say so. The slab is Al48Cu24, with its lowest 30 atoms held, in a cell of 1.41 nm² by 22.5 Å, with a dipole correction. Its k-mesh is 2×2 shifted for structures and 3×3 shifted for energies, which are extrapolated from a Gaussian smearing of 0.2 eV. Each energy had a search for lower electronic states. rev-vdW-DF2's also tested for a magnet, and the other methods have spin only where it found one. Wavenumbers are with the slab held still, so by the reduced mass the stretch of a bond to one of its atoms is too low, by up to about half where that atom is much the lighter. Reactants and products are each at their lowest found, and apart, from runs that aren't among those timed here. Atoms count as bonded within 1.22 times the sum of their covalent radii plus 0.1 Å, and hollows of different stacking aren't told apart.", "search": "The learned potential PET-MAD began 18 scans and 40 guesses with the bonds half made, and refined the lowest, which it also tried at 24 other places. Another learned potential climbed from 32 copies of the lowest tops. DFT tried 2 of the lowest paths, and a lower one may exist. Moves between sites and conformers are taken to be faster than the step. One calculator jumped between all these structures, which is the likely cause of any warning on its trajectory's energy.", "known_errors": ["Against 15 barriers of small molecules on Ru, Rh, Ir and NiAl, derived from measurements (three are those of functionals that match molecular beams, one of them RPBE), the mean absolute error was 0.41 eV (46% of the mean size) in rev-vdW-DF2, 0.50 (55%) in r²SCAN+rVV10, 0.35 (39%) in optB88-vdW and 0.16 (18%) in RPBE. On average rev-vdW-DF2 put the 7 from the gas 0.56 eV (77%) too low, the 5 splittings on the surface 0.29 eV (31%) too low and the 3 recombinations 0.28 eV (22%) too high. In rev-vdW-DF2, 29 differences between them of over 0.2 eV (0.87 on average) were 58% off, and 86% had the right sign. So rev-vdW-DF2 missed our pass mark (0.2 eV and 25%, with differences under 50% off and 85% right in sign). RPBE met it. Trends between faces are barely tested. No measured case had a halogen, a precursor or a large ligand, or was on Mo or a silicide.", "A random 162 steps were searched again on PET-MAD alone, about three times as hard and from another seed. In rev-vdW-DF2 its top was over 0.1 eV lower (about 14% of a typical barrier) in 24, and that much higher in 11. Only 10 of the lower ones were converged saddles that lead to the products, and those were at most 0.5 eV lower.", "As a test of the program alone, VASP made r²SCAN+rVV10 single points on the same structures for 1099 steps of smaller fragments without spin. Its barriers differed from our DFT code's by a mean 0.004 eV (0.6% of their mean size), and by at most 0.03."], "outcome": "The top is a saddle that was converged on DFT's forces, with a negative curvature along its mode. DFT relaxations from its two sides gave the structures before and after it. Those could stop at 0.05 eV/Å, so either may be a shelf and no true minimum.", "top_above_the_reactants_eV": {"rev-vdW-DF2": 1.2, "r²SCAN+rVV10": 1.31, "optB88-vdW": 1.2, "RPBE": 1.11, "range": "0.20 eV, 17% of their mean size (0.11 eV without RPBE)"}, "reaction_energy_eV": {"rev-vdW-DF2": 0.64, "r²SCAN+rVV10": 0.55, "optB88-vdW": 0.6, "RPBE": 0.48, "range": "0.16 eV, 28% of their mean size (0.09 eV without RPBE)", "signs": "agree"}, "rates": {"about": "By transition-state theory, at kT/h over the highest in free energy of the top and the two sides, with no tunnelling, diffusion or count of equivalent paths. Where two fragments meet, a constant is per site, and is to be multiplied by both coverages. The adsorbate's atoms vibrate harmonically on a rigid slab, with imaginary modes and those under 50 cm⁻¹ raised to that, which understates the entropy of what is loosely bound.", "°C": [200, 300, 400], "forward": {"rev-vdW-DF2_zero_point_change_to_the_top_eV": -0.19, "rev-vdW-DF2_prefactor_over_the_top_at_300_°C_per_s": "4.7e+12", "log10_rate_constant_per_s": {"rev-vdW-DF2": [1.9, 3.9, 5.2], "r²SCAN+rVV10": [0.7, 2.8, 4.4], "optB88-vdW": [1.9, 3.8, 5.2], "RPBE": [2.8, 4.6, 5.8], "range": [2.1, 1.8, 1.4], "range_without_RPBE": [1.2, 1.1, 0.8]}}, "backward": {"rev-vdW-DF2_zero_point_change_to_the_top_eV": -0.05, "rev-vdW-DF2_prefactor_over_the_top_at_300_°C_per_s": "3.0e+12", "log10_rate_constant_per_s": {"rev-vdW-DF2": [7.1, 8.1, 8.8], "r²SCAN+rVV10": [4.9, 6.2, 7.2], "optB88-vdW": [6.6, 7.7, 8.4], "RPBE": [6.3, 7.4, 8.2], "range": [2.2, 1.9, 1.6], "range_without_RPBE": [2.2, 1.9, 1.6]}}}, "in_rev-vdW-DF2": {"apart": {"CH3NCCH*": "C to 2 Al and 1 Cu; C to 2 Al; N to 1 Al and 1 Cu", "CH2NCCH*": "C to 1 Al and 1 Cu; N to 1 Al; C to 1 Al", "H*": "H to 1 Al and 1 Cu"}, "along_the_path": {"before": {"eV_against_the_top_on_the_structures_mesh": -1.09, "parting_C5–H8_Å": 1.1, "bonded": "C to 1 Al and 1 Cu (×2); N to 1 Al"}, "top": {"eV_against_the_top_on_the_structures_mesh": 0.0, "parting_C5–H8_Å": 1.68, "bonded": "C to 1 Al and 1 Cu (×2); N to 1 Al; H to 1 Al"}, "after": {"eV_against_the_top_on_the_structures_mesh": -0.44, "parting_C5–H8_Å": 3.5, "bonded": "C to 1 Al and 1 Cu (×2); N to 1 Al; H to 1 Al and 1 Cu"}}, "at_the_top": {"bonds_to_the_slab_Å": {"C1–Al(s)": [2.04], "C1–Cu(s)": [2.14], "C3–Al(s)": [2.01], "C3–Cu(s)": [2.12], "N4–Al(s)": [1.97], "H8–Al(s)": [1.96]}, "own_bonds_Å": {"C1–H2": 1.1, "C1–C3": 1.4, "C3–N4": 1.44, "N4–C5": 1.34, "C5–H6": 1.09, "C5–H7": 1.09}, "bader_charge_e": -2.18, "bader_charges_e": {"C1": -0.73, "H2": 0.04, "C3": -0.37, "N4": -1.36, "C5": 0.49, "H6": 0.06, "H7": 0.06, "H8": -0.36}, "work_function_eV": {"clean": 4.6, "with_it": 4.25}, "d_band_centre_of_the_bonded_atoms_when_clean_eV": -3.3, "largest_move_of_a_slab_atom_Å": 0.26, "wavenumbers_cm-1": "960i 185 217 257 282 321 351 418 501 548 625 778 812 835 926 1097 1120 1170 1286 1344 1451 2969 2995 3101", "structure_Å": "C1 0.00 0.00 1.31; H2 -0.36 -0.46 2.24; C3 1.28 -0.31 0.85; N4 2.13 -1.38 1.31; C5 3.28 -1.13 1.94; H6 3.35 -0.23 2.56; H7 3.87 -2.00 2.25; H8 4.50 -0.61 0.92; Cu(s) -0.15 -1.20 -0.45; Al(s) -1.15 1.18 0.09; Al(s) 2.06 0.63 -0.75; Al(s) 1.73 -2.87 0.07; Al(s) 4.71 1.08 -0.05"}}, "run_times": ["a search for a fragment's poses with the learned potential PET-MAD (80 atoms): 472 s on 16 vCPUs (AMD EPYC).", "a search for a step's saddles with the learned potential PET-MAD (80 atoms): 955 s on 16 vCPUs (Intel Xeon).", "rev-vdW-DF2 search for a saddle and its ends in our DFT code, with the learned potential PET-MAD choosing the steps (80 atoms): 444 s on 16 vCPUs (AMD EPYC).", "rev-vdW-DF2 relaxation of a slab in our DFT code (72 atoms): 53 s on 16 vCPUs (Intel Xeon).", "rev-vdW-DF2 single point on a slab in our DFT code, with a search for lower electronic states, 3 runs (72 to 80 atoms): 18 to 290 s each on 16 vCPUs (AMD EPYC, Intel Xeon).", "r²SCAN+rVV10 single point on a slab in our DFT code, with a search for lower electronic states, 2 runs (72 to 80 atoms): 152 to 558 s each on 16 vCPUs (Intel Xeon).", "optB88-vdW single point on a slab in our DFT code, with a search for lower electronic states, 2 runs (72 to 80 atoms): 28 to 43 s each on 16 vCPUs (AMD EPYC).", "RPBE single point on a slab in our DFT code, with a search for lower electronic states, 2 runs (72 to 80 atoms): 21 to 111 s each on 16 vCPUs (AMD EPYC, Intel Xeon).", "searches for saddles and their ends with a learned potential, and not DFT (80 atoms): 25 s on one shared H100.", "rev-vdW-DF2 force constants of an adsorbate by finite differences in our DFT code, 2 runs (80 atoms): 253 to 590 s each on 16 vCPUs (AMD EPYC, Intel Xeon)."]}